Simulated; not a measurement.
{"formula": "Mg2Pd4Au3", "space_group": "C2/m", "property": "Mössbauer parameters", "of": {"nucleus": "197Au"}, "method": {"name": "r²SCAN", "program": "dft", "known_error": "Those of linear gold(I) were 11 to 38% too small, and those of square-planar gold(III) up to 1.9 mm/s off, most of all where the measured one is near zero."}, "notes": ["Spin–orbit coupling is left out, which can move the gradients at and beside Au. In our tests it moved some heavy elements' by next to nothing, and Bi's in Bi₂Se₃ by over half."], "structure": {"cell": {"a": 8.882, "b": 4.04, "c": 8.448, "beta": 107.53}, "sites": [["Mg", "4i", 0.3322, 0, 0.7826], ["Pd", "4i", 0.0018, 0, 0.3323], ["Pd", "4i", 0.3339, 0, 0.111], ["Au", "2a", 0, 0, 0], ["Au", "4i", 0.3347, 0, 0.4431]], "relaxed_in": "r²SCAN", "starting_structure": "a calculated one from the Alexandria database"}, "values": {"sites": {"Au1": {"isomer_shift_mm_per_s": null, "quadrupole_splitting_mm_per_s": -1.45, "Vzz_1e21_V_per_m2": -13.6, "asymmetry": 0.18, "Vzz_axis": "at 37° to its shortest bond (to Pd)"}, "Au2": {"isomer_shift_mm_per_s": null, "quadrupole_splitting_mm_per_s": -0.67, "Vzz_1e21_V_per_m2": -5.73, "asymmetry": 0.79, "Vzz_axis": "at 28° to its shortest bond (to Au)"}}}, "ground_state": {"method": "r²SCAN", "program": "dft", "energy_above_hull_meV_per_atom": 32, "magnetic_order": "none"}, "notes_on_the_results": {"notes": ["The parameters are for atoms at rest. Velocities are for the γ ray of 77.3 keV. The splitting has the sign of eQVzz, for the ground level's tabulated quadrupole moment Q of +547 mb (Stone, IAEA, INDC(NDS)-0833, 2021). A site's number counts its element's sites in the structure's order.", "At Au1 the isomer shift comes out as +2.30 mm/s.", "At Au2 the isomer shift comes out as +1.61 mm/s.", "By Löwdin's projections in the DFT code, Au1's d orbitals hold 9.78 electrons, and dxy + dx²−y² − (dxz + dyz)/2 − dz² is +0.01, with z along the axis of Vzz; Au2's d orbitals hold 9.78 electrons, and dxy + dx²−y² − (dxz + dyz)/2 − dz² is 0.00, with z along the axis of Vzz. These counts move charge from anions to cations, so they compare only between sites with like neighbours, and to about 0.03 electron. A positive imbalance makes Vzz more positive, but uneven p orbitals, which aren't counted, often outweigh it.", "The isomer shift is against a source in Pt, from the density at the nucleus by a straight line that is fitted to the measured shifts of 12 sites. It misses those by nearly a fifth of their range, so the shift isn't given as a value."]}, "run_times": {"this_property": ["r²SCAN single point with electric field gradients (9 atoms, 2,800 k-points): 80 s on 16 vCPUs (Intel Xeon).", "r²SCAN single point with electric field gradients on a coarser k-mesh as a check (9 atoms, 1,512 k-points): 1.7 min on 4 vCPUs (Intel Xeon).", "r²SCAN single point (9 atoms, 576 k-points): 13 s on 16 vCPUs (AMD EPYC).", "Together these used 32 vCPU-minutes."]}}